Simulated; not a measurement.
{"formula": "Li2AgPaSe4", "space_group": "P2/m", "property": "effective masses", "method": {"name": "r²SCAN without spin–orbit coupling or phonons, as the bare bands' conductivity masses, averaged over each edge's carriers at 300 K", "program": "The DFT code and BoltzTraP2 26.3.1"}, "notes": ["A carrier's mass is the harmonic mean over directions.", "The distance to the next band is the least at one k-point, among the states within 0.1 eV of the edge.", "Values are capped at 50 mₑ. A heavier mass is only rough, and the interpolation's noise can make it far too light.", "In reality an actinide's 5f bands are much changed by spin–orbit coupling and by correlation, which are left out, so the figures for any edge that is made of them are only a rough guide.", "Coordinates of k are in the reciprocal axes of the conventional cell.", "The remaining notes are on the crystal's structure and ground state.", "Few compounds of Pa have been made, so a missing competing phase is likelier than usual.", "The ground state's two gaps alone don't show whether spin–orbit coupling has inverted the bands.", "r²SCAN puts Cu's and Ag's filled d levels too high, so such a compound's gap is typically 0.6 to 1.1 eV too narrow, and can close.", "With spin–orbit coupling a gap in r²SCAN is usually too narrow, unless the bands are inverted, so it needn't be nearer the real one than the gap without."], "caution": "Some of these results are doubtful; see the notes after them.", "structure": {"cell": {"a": 6.654, "b": 4.139, "c": 6.836, "beta": 107.91}, "sites": [["Li", "1a", 0, 0, 0], ["Li", "1e", 0.5, 0.5, 0], ["Ag", "1f", 0, 0.5, 0.5], ["Pa", "1g", 0.5, 0, 0.5], ["Se", "2m", 0.2586, 0, 0.7534], ["Se", "2n", 0.2606, 0.5, 0.2493]], "relaxed_in": "r²SCAN", "starting_structure": "a calculated one from the Alexandria database"}, "values": {"electron_mass_mₑ": 9.3, "electron_masses_by_direction_mₑ": {"along b": 5.0, "along [101]": 8.6, "along [10−1]": "over 50"}, "electron_density_of_states_mass_mₑ": 12, "effective_density_of_conduction_states_at_300_K_per_cm3": 9.8e+20, "conduction_bottom_at": "zone-boundary point k = (0.5, 0.5, −0.5)", "distance_to_the_next_conduction_band_eV": 0.1, "hole_mass_mₑ": 0.48, "hole_masses_by_direction_mₑ": {"at 14° from [10−1]": 0.24, "at 12° from [101]": 0.8, "along b": 1.2}, "hole_density_of_states_mass_mₑ": 0.61, "effective_density_of_valence_states_at_300_K_per_cm3": 1.2e+19, "valence_top_at": "zone-boundary point k = (0.5, 0.5, −0.5)", "distance_to_the_next_valence_band_eV": 0.42}, "ground_state": {"method": "r²SCAN", "program": "dft", "energy_above_hull_meV_per_atom": 35, "magnetic_order": "none"}, "notes_on_the_results": {"notes": ["Electrons, whose edge lies at the zone-boundary point k = (0.5, 0.5, −0.5): 5.02 mₑ along b, 8.60 along [101] and 130 along [10−1], with a harmonic mean of 9.29. Their density-of-states mass, with all bands and valleys, is 11.5 mₑ. At the edge's own wavevector, the next band lies 0.17 eV higher. Among the states within 0.1 eV of the edge, that vertical distance falls to about 0.10 eV.", "The gap of these bands, 0.35 eV, is well under HSE06's with spin–orbit coupling, 0.99, so a light band's mass is probably too light."], "on_the_method": {"known_error": "We have no test on bands as narrow as its electrons', whose masses depend strongly on the functional, and whose real carriers often hop as small polarons."}}, "run_times": {"this_property": ["r²SCAN single point with band energies (8 atoms, 120 k-points, bands at 88 k-points): 42 s on 4 vCPUs (Intel Xeon).", "r²SCAN single point with band energies, 4 runs (8 atoms, 120 k-points): from 12 s to 26 s (both of those: bands at 320 k-points) on 16 vCPUs (Intel Xeon), summing to 70 s.", "BoltzTraP2, band interpolation and Boltzmann transport (8 atoms, 5 bands, 612 irreducible k-points): 7 s on 4 vCPUs (Intel Xeon).", "Together these used 22 vCPU-minutes."]}}